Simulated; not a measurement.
{"title": "PH₃(g) + Cl* → PH₂* + HCl(g), at a surface Ge atom on Cl-covered Ge(111)", "sort": "exchange with a surface group", "process": "epitaxy on Ge from the vapour, or its doping, pretreatment or contamination", "equation": "PH₃(g) + Cl* → PH₂* + HCl(g)", "surface": "Cl-covered Ge(111): unreconstructed. Each dangling bond bears Cl. The site is a surface Ge atom. In the equation, * marks a group on the surface.", "molecules": ["phosphine"], "series": [{"series": "exchange with a surface group, as the reaction changes (crystal: Ge; face: (111); cover of the other sites: Cl; at a surface Ge atom)", "what_changes": "the reaction", "here": "PH₃(g) + Cl* → PH₂* + HCl(g)"}, {"series": "exchange with a surface group, as the crystal changes (reaction: PH₃(g) + Cl* → PH₂* + HCl(g); face: (111); cover of the other sites: Cl)", "what_changes": "the crystal", "here": "Ge, at a surface Ge atom"}, {"series": "exchange with a surface group, as the face changes (reaction: PH₃(g) + Cl* → PH₂* + HCl(g); crystal: Ge; cover of the other sites: Cl; at a surface Ge atom)", "what_changes": "the face", "here": "(111)"}], "method": {"slab": "The slab has 8 atomic layers, and was built at the bulk's r²SCAN+rVV10 lattice constants. Its lowest two layers are held, as is the underside's ending of H. The top's reconstruction and cover were chosen, and weren't tested against others. For this record DFT relaxed all but the 27 held atoms of the slab's 90 (Ge₇₂H₉Cl₉), in a periodic cell of 12.00 by 12.00 Å at 120° (1.25 nm²) that is 32.5 Å high.", "dft": "Plane-wave PAW DFT in our DFT code, with a cutoff of 510 eV (around which the plane waves fade out), a 2×2 mesh of k-points shifted from Γ by 0.5 and 0.5 of a step, Gaussian smearing of 0.02 eV and a dipole correction. Each gas is one molecule in a box, at the same cutoff. Structures were converged on r²SCAN+rVV10's own forces, to 0.03 eV/Å unless a doubt says otherwise, by our optimiser, in which a learned potential only chooses the next point. Each energy is then a single point with a search for lower electronic states, magnetic ones included. The values in HSE06-D3(BJ), rev-vdW-DF2 and RPBE are such single points on r²SCAN+rVV10's structures, and not those methods' own minima or saddles. RPBE has no dispersion term, so can put a state that dispersion binds, as it does a large adsorbed molecule, far too high.", "search": "Paths were searched with the potential PET-MAD (PET-MAD-S 1.6, learned from r²SCAN without spin), with D3(BJ) added. From 1 choice of reacting atoms it relaxed 112 poses with the bonds half made, tried to climb from 17 of them to saddles, and drove the bonds from 10 other starts, and found 12 paths, repeats included. 2 of the lowest paths were then tried in DFT. The record gives one that runs downhill from the gas if there is one, and otherwise the lowest, preferring those without side reactions. Each saddle has a negative curvature in DFT, and was followed down on both sides. A lower path, or another reaction altogether, may exist. Any barrier between the gas and the path's start wasn't searched for in DFT.", "clusters": "A value “on a cluster” is the slab's in HSE06-D3(BJ), plus the named method's less HSE06-D3(BJ)'s on H12ClGe4P, which is cut from each structure around the reacting atoms, with H on its 9 cut bonds. A gas is its own cluster. Those runs are our DFT code's, all-electron and scalar-relativistic, with the functionals in x2c-TZVPPall with added diffuse functions, and with no counterpoise correction. CCSD(T) is on restricted Hartree–Fock orbitals, with a frozen core and frozen natural orbitals, in x2c-TZVPPall, and MP2 adds the step to x2c-QZVPPall with diffuse functions, without extrapolating. Whatever the cluster leaves out, such as most of a molecule's binding by dispersion, stays the hybrid's. As a test of the cut, the change from r²SCAN+rVV10 to HSE06-D3(BJ) in the reaction energy differs by 0.06 eV between cluster and slab, or 50% of that value.", "zero_point_terms": "They are harmonic, from the vibrations of 9 atoms at and around the reacting bonds, with all the others held. Each is for r²SCAN+rVV10's own states, and needn't suit a method whose value is between others.", "warnings": "The optimiser's points go through the program's interface for dynamics, which can warn of a trajectory's energy whenever the search jumps to an unrelated structure. A real change of electronic state at a given structure shows against its single point, and is then listed as a doubt."}, "known_errors": ["This sort of step hasn't been checked against measurements. Where 17 of our saddles' energies from the gas were set against experiments, mostly for small molecules on silicon and metals, r²SCAN+rVV10 was off by 0.38 eV on average (70% of their mean size), and too low in 16. On the same structures the error was 0.30 eV (55%) in rev-vdW-DF2, 0.28 eV (51%) in RPBE.", "In 94 random steps of this kind, a second search with two to four times the tries found a path more than 0.1 eV lower, or one with no barrier, in 6, where barriers averaged 1.0 eV. Six slower ones hadn't ended, and neither search can find a mechanism that wasn't among its routes.", "On our structures, mostly of non-metals, VASP's single points repeated 133 of r²SCAN+rVV10's barriers to 0.008 eV on average (1% of their mean size), and 159 reaction energies to 0.012 eV (1%). A finer k-mesh moved such values by under 0.01 eV on average (under 1%), and by 0.17 eV at most.", "Energies are electronic ones, extrapolated to no smearing, with no zero-point, thermal or entropy terms and no spin–orbit coupling. They hold for this slab and coverage, and the slab's size wasn't varied for this case."], "doubts": ["Some of these results are doubtful; see the notes after them."], "reacting_bonds": {"site_and_mechanism": "the two bonds swap partners", "bonds_to_form": ["P91–Ge5", "H92–Cl89"], "bonds_to_break": ["P91–H92", "Ge5–Cl89"]}, "outcome": "One saddle was found on the path.", "values": [{"quantity": "barrier, for a later part of the step", "definition": "The energy of the saddle less that of the adsorbed complex. The path itself starts 0.74 eV above the latter, and no barrier between those two was calculated.", "eV": {"r²SCAN+rVV10": 1.33, "CCSD(T) on a cluster": 1.57, "HSE06-D3(BJ)": 1.31, "rev-vdW-DF2": 1.3, "RPBE": 2.12, "ωB97M-V on a cluster": 1.6}, "agreement": "The slab's 3 methods with dispersion span 0.03 eV, or 2% of r²SCAN+rVV10's value.", "zero_point_term_to_add_eV": {"r²SCAN+rVV10": -0.02}}, {"quantity": "saddle's energy from the gas, for a later part of the step", "definition": "The energy of the saddle less that of the reactants apart. It's negative where the saddle lies below the gas's level.", "eV": {"r²SCAN+rVV10": 1.21, "CCSD(T) on a cluster": 1.43, "HSE06-D3(BJ)": 1.15, "rev-vdW-DF2": 1.19, "RPBE": 2.18, "ωB97M-V on a cluster": 1.45}, "agreement": "The slab's 3 methods with dispersion agree on the sign, and span 0.06 eV, or 5% of r²SCAN+rVV10's value. RPBE, without dispersion, has the same sign as r²SCAN+rVV10.", "zero_point_term_to_add_eV": {"r²SCAN+rVV10": 0.0}}, {"quantity": "reverse barrier, for a part of the step", "definition": "The energy of the saddle less that of the path's end.", "eV": {"r²SCAN+rVV10": 1.27, "CCSD(T) on a cluster": 1.55, "HSE06-D3(BJ)": 1.35, "rev-vdW-DF2": 1.25, "RPBE": 1.91, "ωB97M-V on a cluster": 1.51}, "agreement": "The slab's 3 methods with dispersion span 0.10 eV, or 8% of r²SCAN+rVV10's value.", "zero_point_term_to_add_eV": {"r²SCAN+rVV10": -0.02}}, {"quantity": "largest rise", "definition": "Each method's own largest rise from one state to a later one, between the reactants and the products, among the states that it calculated. In r²SCAN+rVV10 it's from the adsorbed complex to the saddle.", "eV": {"r²SCAN+rVV10": 1.33, "CCSD(T) on a cluster": 1.57, "HSE06-D3(BJ)": 1.31, "rev-vdW-DF2": 1.3, "RPBE": 2.18, "ωB97M-V on a cluster": 1.6}, "agreement": "The slab's 3 methods with dispersion span 0.03 eV, or 2% of r²SCAN+rVV10's value.", "zero_point_term_to_add_eV": {"r²SCAN+rVV10": -0.02}}, {"quantity": "adsorption energy", "definition": "The energy of the adsorbed complex less that of the reactants apart. It's negative where the gas binds, before it reacts. Only places near the reacting sites were searched.", "eV": {"r²SCAN+rVV10": -0.11, "CCSD(T) on a cluster": -0.15, "HSE06-D3(BJ)": -0.16, "rev-vdW-DF2": -0.11, "RPBE": 0.06, "ωB97M-V on a cluster": -0.15}, "agreement": "The slab's 3 methods with dispersion agree on the sign, and span 0.05 eV, or 45% of r²SCAN+rVV10's value. RPBE, without dispersion, has the opposite sign to r²SCAN+rVV10.", "zero_point_term_to_add_eV": {"r²SCAN+rVV10": 0.02}}, {"quantity": "reaction energy", "definition": "The energy of the products apart less that of the reactants apart. It's negative where the step releases energy. The surface after was relaxed from this path's end, and may not be in its lowest form.", "eV": {"r²SCAN+rVV10": 0.13, "CCSD(T) on a cluster": 0.03, "HSE06-D3(BJ)": 0.01, "rev-vdW-DF2": 0.09, "RPBE": 0.25, "ωB97M-V on a cluster": 0.09}, "agreement": "The slab's 3 methods with dispersion agree on the sign, and span 0.12 eV, or 92% of r²SCAN+rVV10's value. RPBE, without dispersion, has the same sign as r²SCAN+rVV10.", "zero_point_term_to_add_eV": {"r²SCAN+rVV10": -0.01}}, {"quantity": "reaction energy before anything leaves", "definition": "The energy of the path's end less that of the reactants apart.", "eV": {"r²SCAN+rVV10": -0.05, "CCSD(T) on a cluster": -0.12, "HSE06-D3(BJ)": -0.2, "rev-vdW-DF2": -0.06, "RPBE": 0.27, "ωB97M-V on a cluster": -0.06}, "agreement": "The slab's 3 methods with dispersion agree on the sign, and span 0.15 eV. RPBE, without dispersion, has the opposite sign to r²SCAN+rVV10.", "zero_point_term_to_add_eV": {"r²SCAN+rVV10": 0.02}}, {"quantity": "desorption energy of what leaves", "definition": "The energy of the products apart less that of the path's end. It includes the surface's relaxation afterwards, and no barrier to it was searched for.", "eV": {"r²SCAN+rVV10": 0.18, "CCSD(T) on a cluster": 0.15, "HSE06-D3(BJ)": 0.2, "rev-vdW-DF2": 0.16, "RPBE": -0.02, "ωB97M-V on a cluster": 0.15}, "agreement": "The slab's 3 methods with dispersion agree on the sign, and span 0.04 eV, or 22% of r²SCAN+rVV10's value.", "zero_point_term_to_add_eV": {"r²SCAN+rVV10": -0.03}}], "notes": ["No rate is given, since the barrier or the vibrations that were calculated don't support one."], "states": {"about": "All of these are r²SCAN+rVV10's, unless a key names another method. An atom's number is its place in the cell, and a bonded neighbour is any atom within about 1.3 times the sum of the covalent radii, which at a saddle can be a mere contact. Energies count from the surface before the step, with any arriving gas far away. An imaginary wavenumber is from DFT's curvature along a direction that the optimiser's model gave, so its size is a lower limit. Stiff vibrations are the harmonic ones above 1300 cm⁻¹, of the atoms around the reacting bonds alone. Bader's charges are left out where their basins were doubtful, and on a slab with covalent bonds between like atoms, where their signs can mislead. Löwdin's are on another scale, and are too positive by the electrons that their orbitals miss, as their mean shows. A slab's gap and edges are those of the whole thin slab at its k-points, surface states and underside included, so they aren't the material's own. Those points omit Γ, so they can overstate even the slab's gap, and serve only to compare states. Where a molecule has no bound empty level, its LUMO is a state of its box. The dipole is the whole cell's, and is positive where its positive end is on top.", "in_order": [{"state": "the surface before the step", "is": "a minimum", "lengths_Å": {"Ge5–Cl89": 2.15}, "bonded_neighbours_Å": {"Ge5": "Cl89 2.15, Ge18 2.44, Ge14 2.44, Ge17 2.44", "Cl89": "Ge5 2.15"}, "loewdin_charges_e": {"Ge5": 0.34, "Cl89": -0.19, "mean of all atoms": 0.03}, "gap_eV": {"r²SCAN+rVV10": 1.17, "HSE06-D3(BJ)": 1.54}, "band_edges_from_the_vacuum_eV": {"r²SCAN+rVV10": {"highest_filled": -6.24, "lowest_empty": -5.07}, "HSE06-D3(BJ)": {"highest_filled": -6.49, "lowest_empty": -4.95}}, "dipole_e_Å": -1.17}, {"state": "the arriving gas", "is": "a molecule of PH₃", "lengths_Å": {"P91–H92": 1.42}, "stiff_vibrations_per_cm": [2395, 2403, 2405], "bonded_neighbours_Å": {"P91": "H92 1.42, H93 1.42, H94 1.42", "H92": "P91 1.42"}, "loewdin_charges_e": {"P91": 0.06, "H92": 0.04, "mean of all atoms": 0.05}, "homo_lumo_gap_eV": {"r²SCAN+rVV10": 6.77, "HSE06-D3(BJ)": 6.92}}, {"state": "the adsorbed complex", "is": "a minimum off the path, the lowest that was found with the gas whole, which may lie at another site", "energy_eV": -0.11, "lengths_Å": {"P91–H92": 1.42, "P91–Cl89": 3.71, "H93–Cl90": 3.01}, "stiff_vibrations_per_cm": [2394, 2400, 2414], "bonded_neighbours_Å": {"Cl89": "Ge5 2.15", "Cl90": "Ge1 2.16", "P91": "H93 1.42, H92 1.42, H94 1.42", "H92": "P91 1.42", "H93": "P91 1.42"}, "loewdin_charges_e": {"Cl89": -0.18, "Cl90": -0.2, "P91": 0.06, "H92": 0.04, "H93": 0.04, "mean of all atoms": 0.03}, "gap_eV": {"r²SCAN+rVV10": 1.17, "HSE06-D3(BJ)": 1.54}, "dipole_e_Å": -1.15}, {"state": "the path's start", "is": "a minimum", "energy_eV": 0.63, "lengths_Å": {"P91–Ge5": 2.37, "H92–Cl89": 2.77, "P91–H92": 1.4, "Ge5–Cl89": 2.97}}, {"state": "the saddle", "is": "a saddle", "energy_eV": 1.21, "lengths_Å": {"P91–Ge5": 2.34, "H92–Cl89": 1.62, "P91–H92": 1.57, "Ge5–Cl89": 3.41}, "angles_deg": {"H92–P91–Ge5": 95, "Cl89–Ge5–P91": 58, "P91–H92–Cl89": 136, "Ge5–Cl89–H92": 59}, "imaginary_wavenumber_per_cm": 559, "stiff_vibrations_per_cm": [1416, 2428, 2480], "bonded_neighbours_Å": {"Ge5": "P91 2.34, Ge14 2.42, Ge17 2.45, Ge18 2.45", "Cl89": "H92 1.62", "P91": "H93 1.41, H94 1.41, H92 1.57, Ge5 2.34", "H92": "P91 1.57, Cl89 1.62"}, "loewdin_charges_e": {"Ge5": 0.11, "Cl89": -0.39, "P91": 0.32, "H92": 0.15, "mean of all atoms": 0.03}, "gap_eV": {"r²SCAN+rVV10": 1.18, "HSE06-D3(BJ)": 1.54}, "dipole_e_Å": -0.93}, {"state": "the path's end", "is": "a minimum", "energy_eV": -0.05, "lengths_Å": {"P91–Ge5": 2.33, "H92–Cl89": 1.29, "P91–H92": 2.54, "Ge5–Cl89": 5.77}, "stiff_vibrations_per_cm": [2396, 2407, 2772], "bonded_neighbours_Å": {"Ge5": "P91 2.33, Ge18 2.44, Ge17 2.44, Ge14 2.45", "Cl89": "H92 1.29", "P91": "H93 1.42, H94 1.42, Ge5 2.33", "H92": "Cl89 1.29"}, "loewdin_charges_e": {"Ge5": 0.12, "Cl89": -0.21, "P91": 0.08, "H92": 0.24, "mean of all atoms": 0.03}, "gap_eV": {"r²SCAN+rVV10": 1.19, "HSE06-D3(BJ)": 1.55}, "dipole_e_Å": -1.26}, {"state": "the surface after the step", "is": "a minimum", "lengths_Å": {"P91–Ge5": 2.33}, "stiff_vibrations_per_cm": [2382, 2391], "bonded_neighbours_Å": {"Ge5": "P91 2.33, Ge18 2.44, Ge17 2.44, Ge14 2.45", "P91": "H93 1.42, H94 1.42, Ge5 2.33"}, "loewdin_charges_e": {"Ge5": 0.13, "P91": 0.08, "mean of all atoms": 0.03}, "gap_eV": {"r²SCAN+rVV10": 1.19, "HSE06-D3(BJ)": 1.55}, "band_edges_from_the_vacuum_eV": {"r²SCAN+rVV10": {"highest_filled": -6.03, "lowest_empty": -4.84}, "HSE06-D3(BJ)": {"highest_filled": -6.27, "lowest_empty": -4.72}}, "dipole_e_Å": -1.02}, {"state": "the leaving gas", "is": "a molecule of HCl", "lengths_Å": {"H92–Cl89": 1.28}, "stiff_vibrations_per_cm": [2974], "bonded_neighbours_Å": {"Cl89": "H92 1.28", "H92": "Cl89 1.28"}, "loewdin_charges_e": {"Cl89": -0.19, "H92": 0.28, "mean of all atoms": 0.05}, "homo_lumo_gap_eV": {"r²SCAN+rVV10": 7.77, "HSE06-D3(BJ)": 8.29}}]}, "structures": {"about": "Positions in Å of the reacting groups and the atoms that hold them, with the vacuum along +z. The slab is periodic in its plane, so two bonded atoms may be printed a cell apart. The minima and saddles are r²SCAN+rVV10's.", "the path's start": "Ge5 2.01 5.70 18.14; Ge14 2.01 3.43 17.25; Ge17 0.01 6.92 17.41; Ge18 4.01 6.92 17.41; Cl89 2.00 8.06 19.96; P91 2.02 5.33 20.48; H92 3.16 5.83 21.12; H93 0.89 5.83 21.13; H94 2.02 3.96 20.79", "the saddle": "Ge5 2.00 5.66 18.17; Ge14 2.01 3.42 17.24; Ge17 0.03 6.91 17.43; Ge18 3.98 6.92 17.44; Cl89 2.09 8.30 20.34; P91 2.02 5.34 20.48; H92 2.47 6.80 20.84; H93 0.65 5.30 20.80; H94 2.45 4.02 20.74", "the path's end": "Ge5 2.01 5.78 18.23; Ge14 2.01 3.50 17.35; Ge17 0.04 6.92 17.33; Ge18 3.98 6.92 17.33; Cl89 2.04 8.59 23.27; P91 2.02 5.93 20.55; H92 2.05 7.87 22.20; H93 0.93 5.04 20.70; H94 3.00 4.92 20.70"}, "notes_on_the_results": {"doubts": ["The path's start lies 0.74 eV above the adsorbed complex. No path up to it was converged, so a higher saddle may lie there. Or a much easier way may start from that complex.", "At the path's start Ge5–Cl89 parted already. No saddle was located for that, and one may lie higher."]}, "run_times": ["relaxations with the learned potential PET-MAD and D3(BJ) (90 atoms): 25 s on 8 vCPUs (AMD EPYC).", "search for the step's paths with the learned potential PET-MAD and D3(BJ) (94 atoms): 2,019 s on 16 vCPUs (AMD EPYC).", "r²SCAN+rVV10 relaxation in our DFT code, with the learned potential PET-MAD choosing the steps, 3 runs (90 to 94 atoms): 63 to 190 s each on 16 vCPUs (AMD EPYC, Intel Xeon).", "r²SCAN+rVV10 single point in our DFT code, with a search for lower electronic states, 6 runs (90 to 94 atoms): 148 to 461 s each on 16 vCPUs (AMD EPYC, AMD EPYC 9755, Intel Xeon, Intel Xeon 6975P-C).", "r²SCAN+rVV10 relaxation of a molecule in our DFT code, with the learned potential PET-MAD choosing the steps, 3 runs (2 to 4 atoms): 12 to 31 s each on 8 vCPUs (AMD EPYC, AMD EPYC 9755).", "r²SCAN+rVV10 single point of a molecule in our DFT code, with a search for lower electronic states, 2 runs (2 to 4 atoms): 16 to 25 s each on 8 vCPUs (AMD EPYC, AMD EPYC 9755).", "r²SCAN+rVV10 search for saddles and their ends in our DFT code, with the learned potential PET-MAD choosing the steps (94 atoms): 1,098 s on 16 vCPUs (AMD EPYC).", "rev-vdW-DF2 single point of a molecule in our DFT code, with a search for lower electronic states, 2 runs (2 to 4 atoms): 9 to 24 s each on 8 vCPUs (AMD EPYC, AMD EPYC 9755).", "RPBE single point of a molecule in our DFT code, with a search for lower electronic states, 2 runs (2 to 4 atoms): 6 to 13 s each on 8 vCPUs (AMD EPYC, AMD EPYC 9755).", "HSE06-D3(BJ) single point of a molecule in our DFT code, with a search for lower electronic states, 2 runs (2 to 4 atoms): 10 to 19 s each on 8 vCPUs (AMD EPYC, AMD EPYC 9755).", "rev-vdW-DF2 single point in our DFT code, with a search for lower electronic states (90 atoms): 441 s on 16 vCPUs (AMD EPYC 9755).", "RPBE single point in our DFT code, with a search for lower electronic states (90 atoms): 308 s on 16 vCPUs (Intel Xeon).", "HSE06-D3(BJ) single point in our DFT code, with a search for lower electronic states (90 atoms): 1,085 s on 16 vCPUs (Intel Xeon).", "rev-vdW-DF2 single points on 4 structures in our DFT code, with a search for lower electronic states (94 atoms): 1,164 s on 16 vCPUs (Intel Xeon).", "RPBE single points on 4 structures in our DFT code, with a search for lower electronic states (94 atoms): 1,392 s on 16 vCPUs (Intel Xeon).", "HSE06-D3(BJ) single points on 4 structures in our DFT code, with a search for lower electronic states (94 atoms): 9,775 s on 16 vCPUs (Intel Xeon Platinum 8488C).", "r²SCAN+rVV10 force constants by finite differences in our DFT code, 5 runs (90 to 94 atoms): 840 to 2,089 s each on 16 vCPUs (AMD EPYC, Intel Xeon, Intel Xeon 6975P-C).", "r²SCAN+rVV10 force constants by finite differences in our DFT code, 2 runs (2 to 4 atoms): 36 to 42 s each on 8 vCPUs (AMD EPYC, AMD EPYC 9755).", "single points of a molecule or a capped cluster in HSE06-D3(BJ), ωB97M-V, r²SCAN+rVV10, in a triple-zeta basis, in our DFT code, 7 runs (2 to 18 atoms): 3 to 31 s each on 8 vCPUs (AMD EPYC, AMD EPYC 9755, Intel Xeon).", "CCSD(T) of a molecule or a capped cluster in a triple-zeta basis, with MP2 in a quadruple-zeta one, in our DFT code, 5 runs (14 to 18 atoms): 64 to 166 s each on 16 vCPUs (AMD EPYC, AMD EPYC 9755, Intel Xeon).", "CCSD(T) of a molecule or a capped cluster in a triple-zeta basis, with MP2 in a quadruple-zeta one, in our DFT code, 2 runs (2 to 4 atoms): 3 to 6 s each on 8 vCPUs (AMD EPYC, Intel Xeon)."]}